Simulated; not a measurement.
{"material": "amorphous Hf₀.₅Sc₀.₅O₁.₂₇N₀.₃₂ on GaN", "family": "amorphous insulators on GaN and silicon carbide", "design": {"channel": "GaN", "host": "Sc", "guest": "Hf", "share": 0.5, "nitrogen": 0.2}, "what": "one periodic stack of amorphous Hf₀.₅Sc₀.₅O₁.₂₇N₀.₃₂ and GaN(0001), with two interfaces", "formula": "Ga120Hf21Sc21H18N135O60", "method": "Quenched from the melt with the learned potential PET-MAD, and partly relaxed in r²SCAN with the channel's inner planes held. The barriers use this stack's line-up, HSE06 edges for the channel, and dielectric-dependent PBE0 edges for the vibrating glass. The channel is two mirrored halves, whose backs are capped with hydrogen and face each other across a gap.", "check_against_measurements": {"summary": "Barriers for holes were compared with 18 photoemission values from three groups, mostly of simple oxides on GaN. A change of insulator within one group's values was 0.63 eV off, against 1.03 eV for predicting no change, but among the metal oxides alone it was hardly better than predicting no change. Barriers for electrons failed the same check (1.6 eV off, no better than no change), and oxynitrides, the interface's own dipole and the other properties are unchecked.", "properties": {"barrier for holes": {"bar": "missed, with an error in a change of 0.63 eV, where 0.5 was allowed and predicting no change gives 1.03", "least_change_taken_as_resolved": "0.65 eV"}}, "failed": {"barrier for electrons": "an error in a change of 1.63 eV, against a bar of 0.50 and 1.60 for predicting no change"}}, "known_limit": "Against 12 measured cases on GaN and SiC, ten of this method's conduction edges were within about 0.8 eV, as often high as low. MgO's was about 3 eV too low, and that of an oxide of Al and Ti 1.5 eV too high. So a change in the barrier for electrons between insulators was no better than predicting none.", "caveats": ["By our own rule, a cell is partly crystallised if its cations' strongest Bragg peak is over half a perfect crystal's. Glassy ones have 0.15 to 0.4 of it, and some lie between.", "The hybrid's gaps of these glasses can miss those of real films by about 2 eV either way. Silica's is 9.9 eV against a measured 8.9 (Afanas'ev and Stesmans, 2000), and MgO's barriers on GaN are 2.3 eV for holes and 0.1 for electrons, against a measured 1.2 and 2.8 (Supardan and colleagues, 2019)."], "against_photoemission": "This very pair wasn't compared. In the check's HfO₂ on GaN, the barrier for holes is 0.31 eV above the median of 2 series of measurements (whose values span 1.3 eV). Nitrogen moves the valence edge, and this design may miss by another amount.", "quench_ps": 13.8, "partly_crystallised": false, "strongest_bragg_peak_of_the_cations": 0.242, "barriers_ev": {"electrons": 0.963, "holes": 0.599}, "r2scan_gap_at_one_k_point_ev": 1.986, "largest_force_left_ev_angstrom": 0.26, "structure_from_learned_potential": {"lattice_angstrom": [[9.567, 5.524, 0.0], [-9.567, 5.524, 0.0], [0.0, 0.0, 44.45]], "sites_fractional": [["Ga", 0.0002, 0.4992, 0.632], ["Ga", 0.1677, 0.8324, 0.6295], ["Ga", 0.0055, 0.0004, 0.6324], ["Ga", 0.1686, 0.335, 0.6311], ["Ga", 0.3338, 0.6662, 0.6304], ["Ga", 0.3328, 0.1657, 0.6287], ["Ga", 0.5011, 0.5005, 0.6288], ["Ga", 0.6693, 0.8337, 0.6322], ["Ga", 0.5009, 0.9997, 0.632], ["Ga", 0.6661, 0.3334, 0.6305], ["Ga", 0.8326, 0.6652, 0.6314], ["Ga", 0.8354, 0.1687, 0.6322], ["N", 0.1672, 0.6651, 0.6166], ["N", 0.3356, 0.9993, 0.6162], ["N", 0.1657, 0.166, 0.6165], ["N", 0.3344, 0.5011, 0.616], ["N", 0.5025, 0.8332, 0.6171], ["N", 0.4997, 0.3328, 0.6158], ["N", 0.669, 0.6686, 0.6165], ["N", 0.8372, 0.0011, 0.6184], ["N", 0.6681, 0.1672, 0.6173], ["N", 0.8337, 0.5005, 0.6167], ["N", 0.9994, 0.832, 0.6169], ["N", 0.9992, 0.3331, 0.6166], ["Ga", 0.1665, 0.6659, 0.5727], ["Ga", 0.3342, 0.9997, 0.5725], ["Ga", 0.1658, 0.1665, 0.5727], ["Ga", 0.333, 0.5, 0.5724], ["Ga", 0.5005, 0.8334, 0.5731], ["Ga", 0.5003, 0.3333, 0.5721], ["Ga", 0.6675, 0.6675, 0.5726], ["Ga", 0.8341, 0.0004, 0.5736], ["Ga", 0.6671, 0.1667, 0.5731], ["Ga", 0.8337, 0.5003, 0.5729], ["Ga", 0.9996, 0.8332, 0.5729], ["Ga", 0.9995, 0.3332, 0.573], ["N", 0.0, 0.5, 0.5584], ["N", 0.1667, 0.8333, 0.5584], ["N", 0.0, 0.0, 0.5584], ["N", 0.1667, 0.3333, 0.5584], ["N", 0.3333, 0.6667, 0.5584], ["N", 0.3333, 0.1667, 0.5584], ["N", 0.5, 0.5, 0.5584], ["N", 0.6667, 0.8333, 0.5584], ["N", 0.5, 0.0, 0.5584], ["N", 0.6667, 0.3333, 0.5584], ["N", 0.8333, 0.6667, 0.5584], ["N", 0.8333, 0.1667, 0.5584], ["Ga", 0.0, 0.5, 0.5144], ["Ga", 0.1667, 0.8333, 0.5144], ["Ga", 0.0, 0.0, 0.5144], ["Ga", 0.1667, 0.3333, 0.5144], ["Ga", 0.3333, 0.6667, 0.5144], ["Ga", 0.3333, 0.1667, 0.5144], ["Ga", 0.5, 0.5, 0.5144], ["Ga", 0.6667, 0.8333, 0.5144], ["Ga", 0.5, 0.0, 0.5144], ["Ga", 0.6667, 0.3333, 0.5144], ["Ga", 0.8333, 0.6667, 0.5144], ["Ga", 0.8333, 0.1667, 0.5144], ["N", 0.1667, 0.6667, 0.5], ["N", 0.3333, 1.0, 0.5], ["N", 0.1667, 0.1667, 0.5], ["N", 0.3333, 0.5, 0.5], ["N", 0.5, 0.8333, 0.5], ["N", 0.5, 0.3333, 0.5], ["N", 0.6667, 0.6667, 0.5], ["N", 0.8333, 1.0, 0.5], ["N", 0.6667, 0.1667, 0.5], ["N", 0.8333, 0.5, 0.5], ["N", 0.0, 0.8333, 0.5], ["N", 1.0, 0.3333, 0.5], ["Ga", 0.1667, 0.6667, 0.4559], ["Ga", 0.3333, 1.0, 0.4559], ["Ga", 0.1667, 0.1667, 0.4559], ["Ga", 0.3333, 0.5, 0.4559], ["Ga", 0.5, 0.8333, 0.4559], ["Ga", 0.5, 0.3333, 0.4559], ["Ga", 0.6667, 0.6667, 0.4559], ["Ga", 0.8333, 1.0, 0.4559], ["Ga", 0.6667, 0.1667, 0.4559], ["Ga", 0.8333, 0.5, 0.4559], ["Ga", 0.0, 0.8333, 0.4559], ["Ga", 1.0, 0.3333, 0.4559], ["N", 0.0, 0.5, 0.4415], ["N", 0.1667, 0.8333, 0.4415], ["N", 0.0, 0.0, 0.4415], ["N", 0.1667, 0.3333, 0.4415], ["N", 0.3333, 0.6667, 0.4415], ["N", 0.3333, 0.1667, 0.4415], ["N", 0.5, 0.5, 0.4415], ["N", 0.6667, 0.8333, 0.4415], ["N", 0.5, 0.0, 0.4415], ["N", 0.6667, 0.3333, 0.4415], ["N", 0.8333, 0.6667, 0.4415], ["N", 0.8333, 0.1667, 0.4415], ["Ga", 0.0, 0.5, 0.3975], ["Ga", 0.1667, 0.8333, 0.3975], ["Ga", 0.0, 0.0, 0.3975], ["Ga", 0.1667, 0.3333, 0.3975], ["Ga", 0.3333, 0.6667, 0.3975], ["Ga", 0.3333, 0.1667, 0.3975], ["Ga", 0.5, 0.5, 0.3975], ["Ga", 0.6667, 0.8333, 0.3975], ["Ga", 0.5, 0.0, 0.3975], ["Ga", 0.6667, 0.3333, 0.3975], ["Ga", 0.8333, 0.6667, 0.3975], ["Ga", 0.8333, 0.1667, 0.3975], ["N", 0.1667, 0.6667, 0.3831], ["N", 0.3333, 1.0, 0.3831], ["N", 0.1667, 0.1667, 0.3831], ["N", 0.3333, 0.5, 0.3831], ["N", 0.5, 0.8333, 0.3831], ["N", 0.5, 0.3333, 0.3831], ["N", 0.6667, 0.6667, 0.3831], ["N", 0.8333, 1.0, 0.3831], ["N", 0.6667, 0.1667, 0.3831], ["N", 0.8333, 0.5, 0.3831], ["N", 0.0, 0.8333, 0.3831], ["N", 1.0, 0.3333, 0.3831], ["H", 0.3333, 1.0, 0.3601], ["H", 0.1667, 0.1667, 0.3601], ["H", 0.3333, 0.5, 0.3601], ["H", 0.5, 0.8333, 0.3601], ["H", 0.6667, 0.6667, 0.3601], ["H", 0.6667, 0.1667, 0.3601], ["H", 0.8333, 0.5, 0.3601], ["H", 0.0, 0.8333, 0.3601], ["H", 1.0, 0.3333, 0.3601], ["Ga", 0.996, 0.4969, 0.0004], ["Ga", 0.1638, 0.8307, 0.9998], ["Ga", 0.9953, 0.9968, 0.0003], ["Ga", 0.162, 0.3304, 0.999], ["Ga", 0.3305, 0.666, 0.0009], ["Ga", 0.3283, 0.1641, 0.0008], ["Ga", 0.4965, 0.4982, 0.9994], ["Ga", 0.6628, 0.8319, 0.0009], ["Ga", 0.4958, 0.9981, 0.999], ["Ga", 0.6616, 0.3305, 0.0006], ["Ga", 0.8284, 0.663, 0.0006], ["Ga", 0.8288, 0.1644, 0.0], ["N", 0.1625, 0.6645, 0.0142], ["N", 0.3292, 0.9966, 0.0144], ["N", 0.1614, 0.1638, 0.014], ["N", 0.3292, 0.4983, 0.0145], ["N", 0.4972, 0.8329, 0.0145], ["N", 0.4954, 0.3306, 0.0146], ["N", 0.6643, 0.6662, 0.0146], ["N", 0.8309, 0.9994, 0.0144], ["N", 0.662, 0.1643, 0.0144], ["N", 0.8285, 0.4972, 0.0145], ["N", 0.9968, 0.8297, 0.014], ["N", 0.9957, 0.3304, 0.014], ["Ga", 0.1663, 0.6665, 0.0584], ["Ga", 0.3331, 0.9995, 0.0583], ["Ga", 0.1661, 0.1667, 0.0582], ["Ga", 0.3329, 0.4996, 0.0582], ["Ga", 0.4997, 0.8335, 0.0584], ["Ga", 0.4996, 0.3332, 0.0584], ["Ga", 0.6662, 0.6664, 0.0584], ["Ga", 0.8333, 0.0003, 0.0585], ["Ga", 0.6661, 0.1663, 0.0583], ["Ga", 0.8327, 0.4996, 0.0585], ["Ga", 0.9999, 0.8329, 0.0583], ["Ga", 0.9999, 0.3329, 0.0581], ["N", 0.0, 0.5, 0.0728], ["N", 0.1667, 0.8333, 0.0728], ["N", 0.0, 0.0, 0.0728], ["N", 0.1667, 0.3333, 0.0728], ["N", 0.3333, 0.6667, 0.0728], ["N", 0.3333, 0.1667, 0.0728], ["N", 0.5, 0.5, 0.0728], ["N", 0.6667, 0.8333, 0.0728], ["N", 0.5, 0.0, 0.0728], ["N", 0.6667, 0.3333, 0.0728], ["N", 0.8333, 0.6667, 0.0728], ["N", 0.8333, 0.1667, 0.0728], ["Ga", 0.0, 0.5, 0.1169], ["Ga", 0.1667, 0.8333, 0.1169], ["Ga", 0.0, 0.0, 0.1169], ["Ga", 0.1667, 0.3333, 0.1169], ["Ga", 0.3333, 0.6667, 0.1169], ["Ga", 0.3333, 0.1667, 0.1169], ["Ga", 0.5, 0.5, 0.1169], ["Ga", 0.6667, 0.8333, 0.1169], ["Ga", 0.5, 0.0, 0.1169], ["Ga", 0.6667, 0.3333, 0.1169], ["Ga", 0.8333, 0.6667, 0.1169], ["Ga", 0.8333, 0.1667, 0.1169], ["N", 0.1667, 0.6667, 0.1313], ["N", 0.3333, 1.0, 0.1313], ["N", 0.1667, 0.1667, 0.1313], ["N", 0.3333, 0.5, 0.1313], ["N", 0.5, 0.8333, 0.1313], ["N", 0.5, 0.3333, 0.1313], ["N", 0.6667, 0.6667, 0.1313], ["N", 0.8333, 1.0, 0.1313], ["N", 0.6667, 0.1667, 0.1313], ["N", 0.8333, 0.5, 0.1313], ["N", 0.0, 0.8333, 0.1313], ["N", 1.0, 0.3333, 0.1313], ["Ga", 0.1667, 0.6667, 0.1753], ["Ga", 0.3333, 1.0, 0.1753], ["Ga", 0.1667, 0.1667, 0.1753], ["Ga", 0.3333, 0.5, 0.1753], ["Ga", 0.5, 0.8333, 0.1753], ["Ga", 0.5, 0.3333, 0.1753], ["Ga", 0.6667, 0.6667, 0.1753], ["Ga", 0.8333, 1.0, 0.1753], ["Ga", 0.6667, 0.1667, 0.1753], ["Ga", 0.8333, 0.5, 0.1753], ["Ga", 0.0, 0.8333, 0.1753], ["Ga", 1.0, 0.3333, 0.1753], ["N", 0.0, 0.5, 0.1897], ["N", 0.1667, 0.8333, 0.1897], ["N", 0.0, 0.0, 0.1897], ["N", 0.1667, 0.3333, 0.1897], ["N", 0.3333, 0.6667, 0.1897], ["N", 0.3333, 0.1667, 0.1897], ["N", 0.5, 0.5, 0.1897], ["N", 0.6667, 0.8333, 0.1897], ["N", 0.5, 0.0, 0.1897], ["N", 0.6667, 0.3333, 0.1897], ["N", 0.8333, 0.6667, 0.1897], ["N", 0.8333, 0.1667, 0.1897], ["Ga", 0.0, 0.5, 0.2337], ["Ga", 0.1667, 0.8333, 0.2337], ["Ga", 0.0, 0.0, 0.2337], ["Ga", 0.1667, 0.3333, 0.2337], ["Ga", 0.3333, 0.6667, 0.2337], ["Ga", 0.3333, 0.1667, 0.2337], ["Ga", 0.5, 0.5, 0.2337], ["Ga", 0.6667, 0.8333, 0.2337], ["Ga", 0.5, 0.0, 0.2337], ["Ga", 0.6667, 0.3333, 0.2337], ["Ga", 0.8333, 0.6667, 0.2337], ["Ga", 0.8333, 0.1667, 0.2337], ["N", 0.1667, 0.6667, 0.2481], ["N", 0.3333, 1.0, 0.2481], ["N", 0.1667, 0.1667, 0.2481], ["N", 0.3333, 0.5, 0.2481], ["N", 0.5, 0.8333, 0.2481], ["N", 0.5, 0.3333, 0.2481], ["N", 0.6667, 0.6667, 0.2481], ["N", 0.8333, 1.0, 0.2481], ["N", 0.6667, 0.1667, 0.2481], ["N", 0.8333, 0.5, 0.2481], ["N", 0.0, 0.8333, 0.2481], ["N", 1.0, 0.3333, 0.2481], ["H", 0.3333, 1.0, 0.2711], ["H", 0.1667, 0.1667, 0.2711], ["H", 0.3333, 0.5, 0.2711], ["H", 0.5, 0.8333, 0.2711], ["H", 0.6667, 0.6667, 0.2711], ["H", 0.6667, 0.1667, 0.2711], ["H", 0.8333, 0.5, 0.2711], ["H", 0.0, 0.8333, 0.2711], ["H", 1.0, 0.3333, 0.2711], ["Hf", 0.0056, 0.4868, 0.8701], ["Sc", 0.0153, 0.4394, 0.7643], ["O", 0.8099, 0.161, 0.9581], ["Sc", 0.0197, 0.3353, 0.6953], ["N", 0.079, 0.969, 0.7377], ["N", 0.3539, 0.5198, 0.8946], ["O", 0.1581, 0.5148, 0.7275], ["N", 0.997, 0.1528, 0.8432], ["Sc", 0.4821, 0.3307, 0.6937], ["Sc", 0.6444, 0.4917, 0.9331], ["O", 0.6647, 0.0452, 0.8332], ["O", 0.1273, 0.1062, 0.7923], ["O", 0.0233, 0.6058, 0.7848], ["O", 0.5001, 0.5023, 0.6706], ["O", 0.1299, 0.951, 0.8437], ["O", 0.4415, 0.4959, 0.7254], ["Hf", 0.9933, 0.1525, 0.8885], ["O", 0.823, 0.9829, 0.7269], ["O", 0.975, 0.6594, 0.7223], ["N", 0.4853, 0.1472, 0.7858], ["Hf", 0.658, 0.0001, 0.9325], ["O", 0.0237, 0.2703, 0.785], ["O", 0.8167, 0.3186, 0.7879], ["Sc", 0.1522, 0.9947, 0.9333], ["Sc", 0.9982, 0.651, 0.9316], ["O", 0.8385, 0.3402, 0.8455], ["O", 0.6668, 0.4479, 0.787], ["O", 0.322, 0.0024, 0.9085], ["O", 0.9707, 0.8088, 0.7949], ["N", 0.4922, 0.9946, 0.9561], ["Sc", 0.2866, 0.0929, 0.8695], ["O", 0.486, 0.1601, 0.8474], ["Sc", 0.8374, 0.6567, 0.8737], ["O", 0.0225, 0.9759, 0.6751], ["Sc", 0.6606, 0.3014, 0.8737], ["Hf", 0.4916, 0.6586, 0.6945], ["O", 0.6603, 0.1713, 0.9093], ["N", 0.8087, 0.9782, 0.9033], ["O", 0.4996, 0.7438, 0.8469], ["N", 0.6237, 0.08, 0.7379], ["O", 0.3613, 0.3213, 0.778], ["Hf", 0.9915, 0.0877, 0.7559], ["O", 0.6565, 0.4592, 0.8483], ["O", 0.3283, 0.6692, 0.9585], ["N", 0.4982, 0.5034, 0.9576], ["O", 0.9751, 0.8066, 0.9092], ["Sc", 0.8379, 0.4915, 0.8136], ["N", 0.8442, 0.4919, 0.9027], ["Hf", 0.3204, 0.6714, 0.873], ["O", 0.6391, 0.4023, 0.7276], ["Sc", 0.6673, 0.8566, 0.7603], ["O", 0.8217, 0.6583, 0.9574], ["O", 0.1634, 0.3413, 0.6713], ["O", 0.6571, 0.352, 0.672], ["O", 0.5759, 0.6717, 0.7814], ["Sc", 0.129, 0.7807, 0.8234], ["O", 0.8637, 0.3682, 0.7297], ["O", 0.1677, 0.6624, 0.9024], ["Hf", 0.4833, 0.166, 0.9333], ["Sc", 0.8471, 0.333, 0.9327], ["Hf", 0.2044, 0.9975, 0.6978], ["O", 0.9754, 0.4948, 0.9591], ["O", 0.6829, 0.8557, 0.9589], ["Sc", 0.1886, 0.3181, 0.8173], ["O", 0.1608, 0.8223, 0.9565], ["O", 0.9865, 0.9698, 0.9584], ["N", 0.9958, 0.5013, 0.6746], ["N", 0.1824, 0.5257, 0.8452], ["N", 0.6761, 0.8284, 0.676], ["O", 0.2508, 0.5057, 0.7844], ["O", 0.8355, 0.1672, 0.6752], ["O", 0.2476, 0.9054, 0.783], ["O", 0.2462, 0.8509, 0.726], ["Hf", 0.6672, 0.2655, 0.756], ["O", 0.5205, 0.0005, 0.6729], ["Hf", 0.331, 0.5014, 0.9401], ["Sc", 0.2603, 0.415, 0.7461], ["O", 0.3215, 0.8465, 0.8433], ["Hf", 0.4811, 0.0034, 0.8201], ["Hf", 0.0652, 0.7878, 0.7571], ["O", 0.3196, 0.1408, 0.959], ["Sc", 0.6028, 0.5355, 0.755], ["N", 0.9671, 0.627, 0.8465], ["Hf", 0.8323, 0.4923, 0.6975], ["Hf", 0.6694, 0.0144, 0.6981], ["Sc", 0.4968, 0.3306, 0.8141], ["Hf", 0.8209, 0.8235, 0.9332], ["O", 0.8268, 0.6634, 0.6744], ["O", 0.5128, 0.8064, 0.7266], ["O", 0.4823, 0.8523, 0.7876], ["Sc", 0.8511, 0.1835, 0.8172], ["O", 0.6533, 0.3276, 0.9577], ["O", 0.7218, 0.714, 0.7326], ["N", 0.5082, 0.3228, 0.9017], ["O", 0.1477, 0.1162, 0.8995], ["O", 0.9781, 0.3205, 0.9002], ["Sc", 0.4292, 0.9208, 0.7497], ["Hf", 0.6656, 0.8188, 0.8751], ["Hf", 0.843, 0.8318, 0.698], ["O", 0.1691, 0.3407, 0.9579], ["O", 0.3627, 0.1545, 0.7257], ["Hf", 0.4197, 0.6453, 0.8069], ["O", 0.3166, 0.2678, 0.8484], ["N", 0.672, 0.666, 0.8997], ["Sc", 0.3314, 0.8276, 0.9328], ["O", 0.1789, 0.8366, 0.6712], ["O", 0.3369, 0.6668, 0.6735], ["O", 0.4395, 0.4924, 0.8269], ["O", 0.8119, 0.8159, 0.8487], ["O", 0.3305, 0.1626, 0.6704], ["Hf", 0.97, 0.9584, 0.822], ["Sc", 0.1676, 0.6714, 0.6967], ["Hf", 0.2948, 0.1129, 0.7679], ["O", 0.0933, 0.2486, 0.729], ["O", 0.5006, 0.8419, 0.904], ["O", 0.8358, 0.986, 0.7891], ["Hf", 0.4637, 0.4479, 0.8725]]}, "structure_after_r2scan": {"lattice_angstrom": [[9.567, 5.524, 0.0], [-9.567, 5.524, 0.0], [0.0, 0.0, 44.45]], "sites_fractional": [["Ga", 0.9999, 0.4968, 0.6325], ["Ga", 0.1665, 0.8295, 0.6292], ["Ga", 0.0038, 0.9981, 0.631], ["Ga", 0.1672, 0.3325, 0.631], ["Ga", 0.3351, 0.6642, 0.6315], ["Ga", 0.3317, 0.164, 0.6292], ["Ga", 0.5003, 0.4987, 0.6296], ["Ga", 0.6681, 0.832, 0.6325], ["Ga", 0.4993, 0.9977, 0.6318], ["Ga", 0.6643, 0.3316, 0.6309], ["Ga", 0.8342, 0.664, 0.6313], ["Ga", 0.8345, 0.1661, 0.6322], ["N", 0.168, 0.6627, 0.6169], ["N", 0.3343, 0.9979, 0.6163], ["N", 0.1661, 0.1649, 0.6162], ["N", 0.3341, 0.4993, 0.6163], ["N", 0.5012, 0.8316, 0.6172], ["N", 0.4986, 0.3312, 0.6161], ["N", 0.6688, 0.6663, 0.6168], ["N", 0.8358, 0.9994, 0.6178], ["N", 0.6672, 0.1658, 0.6175], ["N", 0.8331, 0.4978, 0.617], ["N", 0.9996, 0.8298, 0.6161], ["N", 0.9981, 0.331, 0.6167], ["Ga", 0.1668, 0.6654, 0.573], ["Ga", 0.3342, 0.9998, 0.5726], ["Ga", 0.1662, 0.1666, 0.5726], ["Ga", 0.3332, 0.5001, 0.5727], ["Ga", 0.5003, 0.833, 0.5733], ["Ga", 0.5002, 0.3333, 0.5724], ["Ga", 0.6674, 0.6673, 0.573], ["Ga", 0.8337, 0.0002, 0.5735], ["Ga", 0.6671, 0.1667, 0.5734], ["Ga", 0.8337, 0.5, 0.5732], ["Ga", 0.9996, 0.8328, 0.5726], ["Ga", 0.9994, 0.3331, 0.5732], ["N", 0.0, 0.5, 0.5584], ["N", 0.1667, 0.8333, 0.5584], ["N", 0.0, 0.0, 0.5584], ["N", 0.1667, 0.3333, 0.5584], ["N", 0.3333, 0.6667, 0.5584], ["N", 0.3333, 0.1667, 0.5584], ["N", 0.5, 0.5, 0.5584], ["N", 0.6667, 0.8333, 0.5584], ["N", 0.5, 0.0, 0.5584], ["N", 0.6667, 0.3333, 0.5584], ["N", 0.8333, 0.6667, 0.5584], ["N", 0.8333, 0.1667, 0.5584], ["Ga", 0.0, 0.5, 0.5144], ["Ga", 0.1667, 0.8333, 0.5144], ["Ga", 0.0, 0.0, 0.5144], ["Ga", 0.1667, 0.3333, 0.5144], ["Ga", 0.3333, 0.6667, 0.5144], ["Ga", 0.3333, 0.1667, 0.5144], ["Ga", 0.5, 0.5, 0.5144], ["Ga", 0.6667, 0.8333, 0.5144], ["Ga", 0.5, 0.0, 0.5144], ["Ga", 0.6667, 0.3333, 0.5144], ["Ga", 0.8333, 0.6667, 0.5144], ["Ga", 0.8333, 0.1667, 0.5144], ["N", 0.1667, 0.6667, 0.5], ["N", 0.3333, 1.0, 0.5], ["N", 0.1667, 0.1667, 0.5], ["N", 0.3333, 0.5, 0.5], ["N", 0.5, 0.8333, 0.5], ["N", 0.5, 0.3333, 0.5], ["N", 0.6667, 0.6667, 0.5], ["N", 0.8333, 1.0, 0.5], ["N", 0.6667, 0.1667, 0.5], ["N", 0.8333, 0.5, 0.5], ["N", 0.0, 0.8333, 0.5], ["N", 1.0, 0.3333, 0.5], ["Ga", 0.1667, 0.6667, 0.4559], ["Ga", 0.3333, 1.0, 0.4559], ["Ga", 0.1667, 0.1667, 0.4559], ["Ga", 0.3333, 0.5, 0.4559], ["Ga", 0.5, 0.8333, 0.4559], ["Ga", 0.5, 0.3333, 0.4559], ["Ga", 0.6667, 0.6667, 0.4559], ["Ga", 0.8333, 1.0, 0.4559], ["Ga", 0.6667, 0.1667, 0.4559], ["Ga", 0.8333, 0.5, 0.4559], ["Ga", 0.0, 0.8333, 0.4559], ["Ga", 1.0, 0.3333, 0.4559], ["N", 0.0, 0.5, 0.4415], ["N", 0.1667, 0.8333, 0.4415], ["N", 0.0, 0.0, 0.4415], ["N", 0.1667, 0.3333, 0.4415], ["N", 0.3333, 0.6667, 0.4415], ["N", 0.3333, 0.1667, 0.4415], ["N", 0.5, 0.5, 0.4415], ["N", 0.6667, 0.8333, 0.4415], ["N", 0.5, 0.0, 0.4415], ["N", 0.6667, 0.3333, 0.4415], ["N", 0.8333, 0.6667, 0.4415], ["N", 0.8333, 0.1667, 0.4415], ["Ga", 0.0, 0.5, 0.3975], ["Ga", 0.1667, 0.8333, 0.3975], ["Ga", 0.0, 0.0, 0.3975], ["Ga", 0.1667, 0.3333, 0.3975], ["Ga", 0.3333, 0.6667, 0.3975], ["Ga", 0.3333, 0.1667, 0.3975], ["Ga", 0.5, 0.5, 0.3975], ["Ga", 0.6667, 0.8333, 0.3975], ["Ga", 0.5, 0.0, 0.3975], ["Ga", 0.6667, 0.3333, 0.3975], ["Ga", 0.8333, 0.6667, 0.3975], ["Ga", 0.8333, 0.1667, 0.3975], ["N", 0.1667, 0.6667, 0.3831], ["N", 0.3333, 1.0, 0.3831], ["N", 0.1667, 0.1667, 0.3831], ["N", 0.3333, 0.5, 0.3831], ["N", 0.5, 0.8333, 0.3831], ["N", 0.5, 0.3333, 0.3831], ["N", 0.6667, 0.6667, 0.3831], ["N", 0.8333, 1.0, 0.3831], ["N", 0.6667, 0.1667, 0.3831], ["N", 0.8333, 0.5, 0.3831], ["N", 0.0, 0.8333, 0.3831], ["N", 1.0, 0.3333, 0.3831], ["H", 0.3333, 1.0, 0.3601], ["H", 0.1667, 0.1667, 0.3601], ["H", 0.3333, 0.5, 0.3601], ["H", 0.5, 0.8333, 0.3601], ["H", 0.6667, 0.6667, 0.3601], ["H", 0.6667, 0.1667, 0.3601], ["H", 0.8333, 0.5, 0.3601], ["H", 0.0, 0.8333, 0.3601], ["H", 1.0, 0.3333, 0.3601], ["Ga", 0.9999, 0.5018, 0.0007], ["Ga", 0.1675, 0.8356, 0.9998], ["Ga", 0.9989, 0.0014, 0.0007], ["Ga", 0.1657, 0.335, 0.9988], ["Ga", 0.3339, 0.6707, 0.0012], ["Ga", 0.3319, 0.1684, 0.0009], ["Ga", 0.5008, 0.5027, 0.9992], ["Ga", 0.6663, 0.8362, 0.0007], ["Ga", 0.4995, 0.0031, 0.9991], ["Ga", 0.6654, 0.3349, 0.0008], ["Ga", 0.832, 0.6677, 0.0007], ["Ga", 0.8324, 0.1689, 0.0003], ["N", 0.1661, 0.6692, 0.0145], ["N", 0.3323, 0.0009, 0.0146], ["N", 0.165, 0.1682, 0.0141], ["N", 0.3328, 0.5026, 0.0145], ["N", 0.501, 0.8372, 0.0146], ["N", 0.4989, 0.3346, 0.0147], ["N", 0.668, 0.6707, 0.0147], ["N", 0.8341, 0.0033, 0.0147], ["N", 0.6658, 0.1688, 0.0147], ["N", 0.8319, 0.5017, 0.0147], ["N", 0.0003, 0.834, 0.0142], ["N", 0.9995, 0.3348, 0.0142], ["Ga", 0.1667, 0.6671, 0.0585], ["Ga", 0.3334, 0.9999, 0.0583], ["Ga", 0.1666, 0.1673, 0.0582], ["Ga", 0.3333, 0.5, 0.0581], ["Ga", 0.5003, 0.8341, 0.0584], ["Ga", 0.4999, 0.3337, 0.0584], ["Ga", 0.6666, 0.667, 0.0584], ["Ga", 0.8335, 0.0006, 0.0585], ["Ga", 0.6663, 0.1667, 0.0584], ["Ga", 0.8329, 0.5001, 0.0585], ["Ga", 0.0002, 0.8332, 0.0583], ["Ga", 0.0003, 0.3334, 0.0581], ["N", 0.0, 0.5, 0.0728], ["N", 0.1667, 0.8333, 0.0728], ["N", 0.0, 0.0, 0.0728], ["N", 0.1667, 0.3333, 0.0728], ["N", 0.3333, 0.6667, 0.0728], ["N", 0.3333, 0.1667, 0.0728], ["N", 0.5, 0.5, 0.0728], ["N", 0.6667, 0.8333, 0.0728], ["N", 0.5, 0.0, 0.0728], ["N", 0.6667, 0.3333, 0.0728], ["N", 0.8333, 0.6667, 0.0728], ["N", 0.8333, 0.1667, 0.0728], ["Ga", 0.0, 0.5, 0.1169], ["Ga", 0.1667, 0.8333, 0.1169], ["Ga", 0.0, 0.0, 0.1169], ["Ga", 0.1667, 0.3333, 0.1169], ["Ga", 0.3333, 0.6667, 0.1169], ["Ga", 0.3333, 0.1667, 0.1169], ["Ga", 0.5, 0.5, 0.1169], ["Ga", 0.6667, 0.8333, 0.1169], ["Ga", 0.5, 0.0, 0.1169], ["Ga", 0.6667, 0.3333, 0.1169], ["Ga", 0.8333, 0.6667, 0.1169], ["Ga", 0.8333, 0.1667, 0.1169], ["N", 0.1667, 0.6667, 0.1313], ["N", 0.3333, 1.0, 0.1313], ["N", 0.1667, 0.1667, 0.1313], ["N", 0.3333, 0.5, 0.1313], ["N", 0.5, 0.8333, 0.1313], ["N", 0.5, 0.3333, 0.1313], ["N", 0.6667, 0.6667, 0.1313], ["N", 0.8333, 1.0, 0.1313], ["N", 0.6667, 0.1667, 0.1313], ["N", 0.8333, 0.5, 0.1313], ["N", 0.0, 0.8333, 0.1313], ["N", 1.0, 0.3333, 0.1313], ["Ga", 0.1667, 0.6667, 0.1753], ["Ga", 0.3333, 1.0, 0.1753], ["Ga", 0.1667, 0.1667, 0.1753], ["Ga", 0.3333, 0.5, 0.1753], ["Ga", 0.5, 0.8333, 0.1753], ["Ga", 0.5, 0.3333, 0.1753], ["Ga", 0.6667, 0.6667, 0.1753], ["Ga", 0.8333, 1.0, 0.1753], ["Ga", 0.6667, 0.1667, 0.1753], ["Ga", 0.8333, 0.5, 0.1753], ["Ga", 0.0, 0.8333, 0.1753], ["Ga", 1.0, 0.3333, 0.1753], ["N", 0.0, 0.5, 0.1897], ["N", 0.1667, 0.8333, 0.1897], ["N", 0.0, 0.0, 0.1897], ["N", 0.1667, 0.3333, 0.1897], ["N", 0.3333, 0.6667, 0.1897], ["N", 0.3333, 0.1667, 0.1897], ["N", 0.5, 0.5, 0.1897], ["N", 0.6667, 0.8333, 0.1897], ["N", 0.5, 0.0, 0.1897], ["N", 0.6667, 0.3333, 0.1897], ["N", 0.8333, 0.6667, 0.1897], ["N", 0.8333, 0.1667, 0.1897], ["Ga", 0.0, 0.5, 0.2337], ["Ga", 0.1667, 0.8333, 0.2337], ["Ga", 0.0, 0.0, 0.2337], ["Ga", 0.1667, 0.3333, 0.2337], ["Ga", 0.3333, 0.6667, 0.2337], ["Ga", 0.3333, 0.1667, 0.2337], ["Ga", 0.5, 0.5, 0.2337], ["Ga", 0.6667, 0.8333, 0.2337], ["Ga", 0.5, 0.0, 0.2337], ["Ga", 0.6667, 0.3333, 0.2337], ["Ga", 0.8333, 0.6667, 0.2337], ["Ga", 0.8333, 0.1667, 0.2337], ["N", 0.1667, 0.6667, 0.2481], ["N", 0.3333, 1.0, 0.2481], ["N", 0.1667, 0.1667, 0.2481], ["N", 0.3333, 0.5, 0.2481], ["N", 0.5, 0.8333, 0.2481], ["N", 0.5, 0.3333, 0.2481], ["N", 0.6667, 0.6667, 0.2481], ["N", 0.8333, 1.0, 0.2481], ["N", 0.6667, 0.1667, 0.2481], ["N", 0.8333, 0.5, 0.2481], ["N", 0.0, 0.8333, 0.2481], ["N", 1.0, 0.3333, 0.2481], ["H", 0.3333, 1.0, 0.2711], ["H", 0.1667, 0.1667, 0.2711], ["H", 0.3333, 0.5, 0.2711], ["H", 0.5, 0.8333, 0.2711], ["H", 0.6667, 0.6667, 0.2711], ["H", 0.6667, 0.1667, 0.2711], ["H", 0.8333, 0.5, 0.2711], ["H", 0.0, 0.8333, 0.2711], ["H", 1.0, 0.3333, 0.2711], ["Hf", 0.0129, 0.4978, 0.8712], ["Sc", 0.0049, 0.4521, 0.7622], ["O", 0.8159, 0.1701, 0.9588], ["Sc", 0.0166, 0.3259, 0.6961], ["N", 0.0312, 0.9256, 0.7304], ["N", 0.3683, 0.5397, 0.8955], ["O", 0.1568, 0.5114, 0.729], ["N", 0.0124, 0.1713, 0.8434], ["Sc", 0.4744, 0.3264, 0.695], ["Sc", 0.6559, 0.502, 0.9339], ["O", 0.6819, 0.0653, 0.8332], ["O", 0.1281, 0.1011, 0.7864], ["O", 0.0326, 0.6178, 0.7869], ["O", 0.4955, 0.4964, 0.6713], ["O", 0.1492, 0.9775, 0.8416], ["O", 0.425, 0.4825, 0.7274], ["Hf", 0.0009, 0.1648, 0.8886], ["O", 0.8099, 0.9721, 0.7268], ["O", 0.9575, 0.6297, 0.7279], ["N", 0.5005, 0.1608, 0.7886], ["Hf", 0.6642, 0.0109, 0.9325], ["O", 0.0595, 0.3239, 0.787], ["O", 0.8221, 0.329, 0.7875], ["Sc", 0.1605, 0.006, 0.933], ["Sc", 0.0077, 0.6627, 0.9319], ["O", 0.8523, 0.3551, 0.8457], ["O", 0.6796, 0.4677, 0.7878], ["O", 0.3298, 0.0176, 0.9086], ["O", 0.9762, 0.8205, 0.795], ["N", 0.4988, 0.0054, 0.9565], ["Sc", 0.2989, 0.1189, 0.8694], ["O", 0.4957, 0.1736, 0.8492], ["Sc", 0.8506, 0.6704, 0.8739], ["O", 0.0197, 0.9724, 0.6723], ["Sc", 0.6727, 0.3118, 0.8741], ["Hf", 0.5012, 0.6551, 0.6976], ["O", 0.6684, 0.1818, 0.9099], ["N", 0.8173, 0.989, 0.904], ["O", 0.5133, 0.7713, 0.8479], ["N", 0.6209, 0.0682, 0.7401], ["O", 0.3821, 0.337, 0.78], ["Hf", 0.9915, 0.0695, 0.7519], ["O", 0.6792, 0.4739, 0.8493], ["O", 0.3351, 0.679, 0.959], ["N", 0.5072, 0.5148, 0.9576], ["O", 0.984, 0.819, 0.9097], ["Sc", 0.8464, 0.5043, 0.8146], ["N", 0.8545, 0.5036, 0.9037], ["Hf", 0.3305, 0.6869, 0.8732], ["O", 0.6266, 0.3872, 0.7291], ["Sc", 0.6681, 0.9042, 0.7618], ["O", 0.8295, 0.6694, 0.9577], ["O", 0.1564, 0.3322, 0.6711], ["O", 0.6518, 0.3499, 0.6724], ["O", 0.6167, 0.711, 0.7782], ["Sc", 0.1389, 0.7963, 0.8229], ["O", 0.8552, 0.3505, 0.7281], ["O", 0.1786, 0.6771, 0.9028], ["Hf", 0.4898, 0.1769, 0.9333], ["Sc", 0.8553, 0.3431, 0.9335], ["Hf", 0.1933, 0.9861, 0.6965], ["O", 0.9839, 0.5062, 0.9596], ["O", 0.6893, 0.8647, 0.959], ["Sc", 0.2042, 0.3755, 0.823], ["O", 0.1685, 0.8333, 0.957], ["O", 0.9944, 0.9801, 0.9588], ["N", 0.9961, 0.4971, 0.6752], ["N", 0.1884, 0.5267, 0.8479], ["N", 0.6744, 0.8304, 0.6757], ["O", 0.2995, 0.5397, 0.7876], ["O", 0.8317, 0.1616, 0.6751], ["O", 0.2524, 0.9149, 0.781], ["O", 0.2318, 0.8387, 0.7255], ["Hf", 0.6692, 0.2609, 0.7562], ["O", 0.5162, 0.9999, 0.6728], ["Hf", 0.3394, 0.513, 0.9406], ["Sc", 0.2502, 0.4125, 0.7517], ["O", 0.327, 0.8551, 0.8435], ["Hf", 0.4945, 0.018, 0.8224], ["Hf", 0.0606, 0.7847, 0.757], ["O", 0.3267, 0.1514, 0.9592], ["Sc", 0.5973, 0.5339, 0.755], ["N", 0.9831, 0.6433, 0.8474], ["Hf", 0.8294, 0.4866, 0.6975], ["Hf", 0.6633, 0.0072, 0.6972], ["Sc", 0.5137, 0.3529, 0.8162], ["Hf", 0.8302, 0.8361, 0.9339], ["O", 0.8404, 0.6633, 0.6738], ["O", 0.5032, 0.8043, 0.7273], ["O", 0.4922, 0.8703, 0.7889], ["Sc", 0.8703, 0.2036, 0.816], ["O", 0.6607, 0.3378, 0.9583], ["O", 0.6906, 0.6752, 0.7225], ["N", 0.5218, 0.3375, 0.9024], ["O", 0.1552, 0.1303, 0.8999], ["O", 0.9838, 0.3294, 0.9013], ["Sc", 0.4159, 0.9138, 0.7498], ["Hf", 0.6817, 0.8346, 0.8746], ["Hf", 0.8452, 0.8265, 0.6982], ["O", 0.1764, 0.3496, 0.9579], ["O", 0.3435, 0.1377, 0.7275], ["Hf", 0.4699, 0.6778, 0.8065], ["O", 0.3367, 0.2985, 0.8495], ["N", 0.6808, 0.6757, 0.8987], ["Sc", 0.3391, 0.8382, 0.933], ["O", 0.1762, 0.8289, 0.6707], ["O", 0.3412, 0.6621, 0.6743], ["O", 0.4866, 0.5302, 0.8294], ["O", 0.8276, 0.8356, 0.8483], ["O", 0.328, 0.1579, 0.671], ["Hf", 0.9856, 0.9787, 0.821], ["Sc", 0.1748, 0.6641, 0.6964], ["Hf", 0.3156, 0.1304, 0.7711], ["O", 0.0918, 0.241, 0.73], ["O", 0.5059, 0.8562, 0.9049], ["O", 0.8526, 0.0216, 0.7884], ["Hf", 0.4875, 0.4755, 0.8749]]}, "definitions": "The barrier for holes is the channel's valence edge less the insulator's, and that for electrons is the insulator's conduction edge less the channel's. By our own rule, the glass's valence edge passes over one filled level for every 20 anions, which in oxides usually puts it 0.2 to 0.7 eV under the highest, and with nitrogen can put it further. Its conduction edge passes over up to as many empty levels that are spread over fewer than ten atoms.", "run_times": ["r²SCAN and HSE06 on the channel's crystal (4 atoms): 11 s on 16 vCPUs (Intel Xeon).", "melt, quench and vibrations of the glass with PET-MAD, 6 runs (104 atoms): 1,824 to 4,767 s each on 4 vCPUs (AMD EPYC).", "r²SCAN relaxation of the glass in the DFT code, 6 runs (104 atoms): 201 to 849 s each on 16 vCPUs (AMD EPYC, Intel Xeon).", "levels of the glass in the DFT code, once with HSE06 and twice with dielectric-dependent PBE0, 6 runs (104 atoms): 426 to 971 s each on 16 vCPUs (AMD EPYC, Intel Xeon).", "melt and quench of the insulator on the channel with PET-MAD, 10 runs (285 atoms): 771 to 1,840 s each on 16 vCPUs (AMD EPYC, Intel Xeon).", "r²SCAN relaxation of the stack in the DFT code, 10 runs (375 atoms): 482 to 1,210 s each on 16 vCPUs (AMD EPYC, Intel Xeon)."]}